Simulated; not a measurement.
{"formula": "Rb3PaNp3S8", "space_group": "R-3m", "property": "Bader charges", "method": {"name": "r²SCAN+rVV10, with Bader's analysis of the density", "program": "our DFT code", "known_error": "In our tests on over 100 crystals, our DFT code's and VASP's mean charges of an element differed by 0.01 e in the median, and by about 0.3 e at most, in perchlorates, where our DFT code's match a calculation with all the electrons."}, "notes": ["A Bader charge is not an oxidation state: in a salt it's usually smaller, and in an alloy it also counts how the atoms share the space.", "Our own script averages the atoms' charges, and gives any maximum of the density on a bond between two like atoms of a non-metal or metalloid to those atoms.", "The values leave out spin–orbit coupling.", "The remaining notes are on the crystal's structure and ground state.", "Few compounds of Pa have been made, so a missing competing phase is likelier than usual.", "A partly filled 5f shell has several states in r²SCAN, and a calculation can end in one that is up to 0.1 eV per atom above the lowest, with another gap and another ranking of the magnetic orders.", "The ground state's moments on protactinium and neptunium are the spins alone, without the orbital moments that spin–orbit coupling brings. The real moments on protactinium and neptunium, and their order, may be quite different, or they may vanish.", "r²SCAN puts the filled 5f levels of protactinium and neptunium too high and the empty ones too low, so the real gap may be much wider than r²SCAN's.", "r²SCAN+rVV10 can choose the wrong magnetic order, or give one to a crystal that really has none."], "caution": "The crystal's structure or ground state is in some doubt; see the notes after the results.", "values": {"mean_charges_e": {"Rb": 0.81, "Pa": 2.2, "Np": 1.89, "S": -1.29}, "mean_basin_volumes_Å3": {"Rb": 28.5, "Pa": 20.4, "Np": 21.4, "S": 33.4}}, "structure": {"cell": {"a": 8.267, "c": 23.036}, "sites": [["Rb", "9d", 0.5, 0, 0.5], ["Pa", "3a", 0, 0, 0], ["Np", "9e", 0.5, 0, 0], ["S", "6c", 0, 0, 0.2684], ["S", "18h", 0.1627, 0.8373, 0.0636]], "relaxed_in": "r²SCAN+rVV10", "starting_structure": "a calculated one from the Alexandria database"}, "ground_state": {"method": "r²SCAN+rVV10", "program": "our DFT code", "energy_above_hull_meV_per_atom": 12, "magnetic_order": "ferromagnetic", "kind_of_order_is_decided_in_this_method": false}, "notes_on_the_results": {"notes": ["The basins leave out 4% of the cell, where the density is under 0.001 electrons per bohr³.", "The remaining notes are on the crystal's structure and ground state.", "The magnetic order is undecided, since the lowest states are too close to rank with confidence.", "The gap depends on the order: in r²SCAN+rVV10 and on the same k-points, another state, with opposed spins and no net moment, has a gap that is 0.12 eV wider."]}, "run_times": {"this_property": ["Our DFT code, r²SCAN+rVV10 single point with Bader charges (15 atoms, 98 k-points, spin-polarised): 6.6 min on 16 vCPUs (Intel Xeon)."]}}